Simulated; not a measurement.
{"formula": "Ca2RhCuN", "space_group": "P4/mmm", "property": "relaxed structure and formation energy", "method": {"name": "r²SCAN", "program": "dft", "known_error": "On compounds other than oxides and halides in our tests, it missed measured formation enthalpies by 0.06 eV per atom and volumes by 1.6% on average. Its competing phases and elements may have used any of our builds. Put on one zero, their energies agreed within 0.13 meV per atom in nine of ten, but about one magnetic run in fifty ended in another state."}, "notes": ["A learned potential took the relaxation's first steps, and DFT finished it. No distortion of lower symmetry was looked for, except any that an order of spins or orbitals brings, so the crystal may be unstable against one.", "The hull is built from a list of measured and predicted phases of these elements, in the same method. Most of those were relaxed by a learned potential and then loosely by DFT, which in a few left the potential's cell as it was.", "In our tests the cohesive energies of 22 transition metals missed by 0.4 eV per atom on average, and a compound carries its elements' errors in proportion.", "The states at the Fermi level are averaged over about 0.1 eV.", "The formation energy is relative to fcc Ca, fcc Rh, fcc Cu and N₂ molecules.", "Our list of phases has no other structure of this formula, so none was compared."], "structure": {"cell": {"a": 4.951, "c": 3.773}, "sites": [["Ca", "2e", 0, 0.5, 0.5], ["Rh", "1a", 0, 0, 0], ["Cu", "1c", 0.5, 0.5, 0], ["N", "1b", 0, 0, 0.5]], "relaxed_in": "r²SCAN", "before_relaxation": {"source": "a calculated one from the Alexandria database", "space_group": "P4/mmm", "cell": {"a": 4.975, "c": 3.821}, "sites": [["Ca", "2e", 0, 0.5, 0.5], ["Rh", "1a", 0, 0, 0], ["Cu", "1c", 0.5, 0.5, 0], ["N", "1b", 0, 0, 0.5]]}}, "values": {"formation_energy_eV_per_atom": -0.485, "energy_above_hull_meV_per_atom": 127, "cohesive_energy_eV_per_atom": 4.14, "band_gap_eV": 0.0, "states_at_fermi_level_per_eV_per_atom": 0.38, "unenhanced_sommerfeld_coefficient_mJ_per_K2_per_mol_of_atoms": 0.89, "density_g_per_cm3": 4.68, "volume_Å3_per_atom": 18.5, "magnetic_order": "none", "dimensions_of_bonding": 3, "is_polar": false, "nearest_neighbours_Å": {"Rh–N": 1.89, "Ca–N": 2.48, "Ca–Cu": 3.11}, "neighbours": {"Ca": "2 N at 2.48 Å (180° apart), 4 Rh at 3.11 Å and 4 Cu at 3.11 Å", "Rh": "2 N at 1.89 Å (180° apart), 8 Ca at 3.11 Å and 4 Cu at 3.50 Å", "Cu": "8 Ca at 3.11 Å and 4 Rh at 3.50 Å", "N": "2 Rh at 1.89 Å (180° apart) and 4 Ca at 2.48 Å [NRh₂Ca₄ octahedron]"}, "shortest_distances_of_other_pairs_Å": {"Ca–Ca": 3.5, "Rh–Rh": 3.77, "Cu–Cu": 3.77}, "lowest_mixture_of_other_formulas": [{"formula": "Ca5Cu2N4", "space_group": "P4/ncc", "share_of_atoms": 0.55, "formation_energy_eV_per_atom": -0.798, "structure_is_from": "the Materials Project"}, {"formula": "Ca2Rh3Cu", "space_group": "R-3m", "share_of_atoms": 0.3, "formation_energy_eV_per_atom": -0.401, "structure_is_from": "Alexandria"}, {"formula": "CaRhCu", "space_group": "Imma", "share_of_atoms": 0.15, "formation_energy_eV_per_atom": -0.35, "structure_is_from": "Alexandria"}], "energy_above_that_mixture_meV_per_atom": 127}, "notes_on_the_results": {"notes": ["No lower state came from starting with parallel or opposed spins."]}, "run_times": {"relaxation_and_ground_state": ["The learned potential PET-MAD, first guess at the structure, which DFT may not use (5 atoms): 13 s on 4 vCPUs (AMD EPYC).", "r²SCAN single point, 13 runs: from 5 s (5 atoms, 384 k-points, light settings) to 29 s (10 atoms, 192 k-points, spin-polarised, light settings) on 4 vCPUs (Intel Xeon), summing to 3.6 min.", "r²SCAN relaxation, 2 runs (5 atoms): 13 s (384 k-points, 5 steps) and 20 s (882 k-points, 4 steps) on 4 vCPUs (Intel Xeon).", "r²SCAN single point with band energies (5 atoms, 448 k-points, bands at 228 k-points): 14 s on 4 vCPUs (Intel Xeon).", "Together these used 18 vCPU-minutes."]}}